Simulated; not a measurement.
{"formula": "Ni4PtSe8", "space_group": "C2/m", "property": "a calculation that gave no result", "of": {"calculation": "the spins' linear response", "settings": {"transition": "Néel", "functional": "r2SCAN"}}, "method": {"name": "the spins' linear response, for the crystal as relaxed in r²SCAN", "program": "dft"}, "caution": "The crystal's structure or ground state is in some doubt; see the notes after the results.", "structure": {"cell": {"a": 11.01, "b": 7.125, "c": 8.183, "beta": 130.76}, "sites": [["Ni", "4g", 0, 0.2668, 0], ["Ni", "4i", 0.2655, 0, 0.512], ["Pt", "2c", 0, 0, 0.5], ["Se", "4i", 0.0197, 0, 0.8311], ["Se", "4i", 0.4652, 0, 0.1699], ["Se", "8j", 0.2193, 0.251, 0.6725]], "relaxed_in": "r²SCAN", "starting_structure": "a calculated one from the Alexandria database"}, "ground_state": {"method": "r²SCAN", "program": "dft", "energy_above_hull_meV_per_atom": 82, "magnetic_order": "antiferromagnetic", "kind_of_order_is_decided_in_this_method": false}, "notes_on_the_results": {"notes": ["The calculation in r²SCAN gave no ordering temperature. In this calculation the order doesn't hold, since some of its spins turn over or die, so there are no values.", "The remaining notes are on the crystal's structure and ground state.", "The magnetic order is undecided, since the lowest states are too close to rank with confidence. DFT often gives a metal weak moments that the real one lacks, so this one's may not be real."]}, "run_times": {"this_calculation": ["r²SCAN single point (13 atoms, 4×4×4 k-mesh, spin-polarised, light settings): 1.9 min on 4 vCPUs (Intel Xeon)."]}}